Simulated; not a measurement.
{"formula": "ZnInGaO4", "space_group": "Cmcm", "property": "vacancy", "of": {"defect": "Ga vacancy", "charge": 0}, "method": {"name": "r²SCAN supercell, relaxed in a fixed cell", "program": "dft", "known_error": "In 25 pure metals the vacancy's energy was 0.3 eV from the measured one on average and up to 1.1 eV off, and five vacancies other than O's in compounds with a gap were 0.2 to 1.1 eV too low; no alloy or metallic compound was checked, and of magnetic compounds only two oxides, whose O vacancies were 0.3 and 0.9 eV too high."}, "notes": ["It is in a supercell of 112 atoms that repeats every 11.6 Å.", "In the compound the chemical potential of Ga is at most its element's, and wherever it is lower, the vacancy costs less by as much.", "Only the neutral defect was calculated, though in a crystal with a gap a charged one may cost less.", "The remaining notes are on the crystal's structure and ground state.", "The gap of an oxide of Zn, Cd, In or tetravalent Sn in r²SCAN is often half the real one."], "caution": "Some of these results are doubtful; see the notes after them.", "values": {"formation_energy_with_its_atom_put_in_its_element_eV": 8.37, "the_same_with_no_atom_moved_eV": 9.77, "element_as": "α-Ga (space group Cmce)", "change_of_net_moment_muB": 3.0}, "structure": {"cell": {"a": 5.797, "b": 8.96, "c": 6.419}, "sites": [["Zn", "4c", 0, 0.3383, 0.25], ["In", "4a", 0, 0, 0], ["Ga", "4c", 0, 0.6536, 0.25], ["O", "8f", 0, 0.2367, 0.5119], ["O", "8g", 0.2389, 0.5086, 0.25]], "relaxed_in": "r²SCAN", "starting_structure": "a calculated one from the Alexandria database"}, "ground_state": {"method": "r²SCAN", "program": "dft", "energy_above_hull_meV_per_atom": 62, "magnetic_order": "none"}, "notes_on_the_results": {"notes": ["Relaxing moves the nearest atoms: 4 O by between 0.07 Å inwards and 0.09 Å outwards. The distances that shorten by 0.4 Å or more, to under 3.6 Å, are 6 O–Zn from 3.34 to 2.12 Å, 4 In–Zn from 3.62 to 3.19 Å, 1 Zn–Zn from 5.80 to 3.10 Å and 4 Zn–Zn from 4.61 to 3.57 Å. Further out, 2 Zn move by 1.5 Å.", "The crystal's gap in r²SCAN is 1.59 eV, and the vacancy leaves 1.0 empty states in it, about 0.4 eV above the valence band, and 2.0 holes in the valence band or near it. Electrons or holes crowd the band of so small a cell, and an estimate of that, 0.09 eV, has been taken off the energy.", "Many real oxides, nitrides and halides trap a hole on one or two anions beside a cation's vacancy, and a functional without exact exchange tends to spread it. So such a vacancy's empty levels may lie much deeper in the gap, and nothing here shows that it is a shallow acceptor.", "A learned potential (PET-OMat) gave DFT its first guess. It also pushed the atoms around this vacancy to look for other minima, and the lowest that it reached in that way led DFT to the form that counts. Such a search can miss a still lower one. Five further starting structures for DFT had a new bond between two of the vacancy's anions, or one anion moved into the empty site. Those gave no clearly lower form. Also relaxed: the same site from a starting structure with an anion in the empty site, 0.35 eV higher (its largest move is O's 1.71 Å, its shortest new contact is O–O at 1.33 Å and its highest filled level lies about 0.7 eV above the valence band); the same site from the undistorted crystal, 0.57 eV higher (its largest move is O's 0.26 Å); the same site from a starting structure with bonded anions, 0.61 eV higher (its largest move is O's 0.87 Å, its shortest new contact is O–O at 1.32 Å and its highest filled level lies about 0.5 eV above the valence band); the same site from a starting structure with bonded anions, 0.83 eV higher; the same site from a starting structure with an anion in the empty site, 0.86 eV higher; the same site from a starting structure with bonded anions, 1.96 eV higher.", "The remaining notes are on the crystal's structure and ground state.", "Another structure of this formula, one from the Materials Project in space group R3m, lies 40 meV per atom below the crystal."]}, "run_times": {"this_property": ["The learned potential PET-OMat, relaxations of a supercell with a vacancy (111 atoms, 1 defect position): 3.4 min on 16 vCPUs (AMD EPYC).", "r²SCAN relaxation in a fixed cell, 15 runs (8 k-points): from 44 s (112 atoms, 5 steps) to 5.1 min (111 atoms, spin-polarised, 13 steps) on 16 vCPUs (AMD EPYC), summing to 28 min.", "r²SCAN single point, 18 runs (111 atoms, spin-polarised): from 44 s to 1.7 min (both of those: 8 k-points) on 16 vCPUs (AMD EPYC), summing to 20 min.", "r²SCAN single point, 2 runs (14 atoms): 9 s (64 k-points) and 12 s (128 k-points) on 4 vCPUs (AMD EPYC).", "Together these used 14 vCPU-hours.", "Its runs, timed or not, include those on the perfect crystal, but not any shared ones behind its element's energy."]}}